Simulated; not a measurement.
{"formula": "Sr2VS4", "space_group": "Pnma", "property": "orbital make-up of the electronic states", "method": {"name": "r²SCAN, with Löwdin's projections of the states", "program": "our DFT code", "known_error": "In our tests on 61 crystals, our DFT code and VASP agreed within 0.05 eV on a centre and 1 point on a share nine times in ten, but another choice of orbitals often changes a share by 10 to 60% of itself, and typically moves a centre by 0.1 eV, or by 0.3 for an early metal's d and 0.7 for a metal's p."}, "notes": ["Our DFT code projects the states on free atoms' orbitals, made orthogonal by Löwdin's method, and our own script averages over energy, so counts and shares are approximate.", "A shell's centre is the mean energy of the middle 80% of its filled states, over all its element's atoms, and its marks are the means around their 10% and 90% points. Its count includes its share of the bonds, so a formally empty shell has one too.", "Energies are from the Fermi level, and states are counted down to −17 eV. A shell may have gaps between its marks, so its centre is a mean and needn't be a level. Weight in a distant band can pull a mark far out, and the centre too.", "Densities of states are of both spins, and are converged to about 5%, except beside narrow peaks and in dips. Those at the Fermi level are averaged over about 0.1 eV, so beside a steep edge they take in its tail.", "The rest of the states lies in shells that aren't named, such as most elements' outer s, or in no orbital, as between the atoms. Most metals' empty p shells aren't projected on, so their neighbours' counts and shares take in part of that weight.", "The empty d shell of Sr is projected on for the shares, and not for the counts.", "The d shell of Sr is wide enough to take in part of the neighbours' states, so its weight at the Fermi level can be too high.", "The remaining notes are on the crystal's structure and ground state.", "Without a U, r²SCAN can turn an insulating sulfide or selenide with moments into a metal, as r²SCAN did GaV₄S₈ in our tests, though most such metals had no gap in HSE06 either.", "r²SCAN can give a metal moments that are too large, or that the real one lacks, and can choose the wrong order."], "structure": {"cell": {"a": 8.629, "b": 6.606, "c": 12.123}, "sites": [["Sr", "4c", 0.0221, 0.25, 0.1742], ["Sr", "4c", 0.3756, 0.25, 0.9329], ["V", "4c", 0.2795, 0.25, 0.573], ["S", "4c", 0.0331, 0.25, 0.9161], ["S", "4c", 0.1907, 0.25, 0.4024], ["S", "8d", 0.1684, 0.508, 0.6518]], "relaxed_in": "r²SCAN", "starting_structure": "a calculated one from the Open Quantum Materials Database"}, "values": {"filled_shells": {"V 3d": {"electrons_per_atom": 3.7, "centre_eV": -3.29, "lower_mark_eV": null, "upper_mark_eV": -0.3}, "S 3p": {"electrons_per_atom": 5.0, "centre_eV": -3.42, "lower_mark_eV": -4.7, "upper_mark_eV": -2.0}}, "states_at_the_fermi_level_per_eV_per_atom": 0.25, "mean_states_per_eV_per_atom_in_ranges_from_the_fermi_level": {"−1.5 to 0 eV": 0.096, "−0.3 to 0 eV": 0.28, "0 to 0.3 eV": 0.34, "0 to 1.5 eV": 0.5}, "shares_at_the_fermi_level_percent": {"V 3d": 66, "S 3p": 25, "Sr 4d": 5, "the rest": 4}, "states_at_the_fermi_level_per_eV_per_atom_of_its_element": {"Sr 4d": 0.043, "V 3d": 1.15, "S 3p": 0.11}}, "ground_state": {"method": "r²SCAN", "program": "our DFT code", "energy_above_hull_meV_per_atom": 75, "magnetic_order": "ferromagnetic"}, "notes_on_the_results": {"notes": ["Part of V 3d lies far down, among the s bands, which pull its lower mark down to −6.3 eV, so that isn't given as a value.", "Within 1.5 eV of the Fermi level the density of states, per eV and atom and averaged over about 0.1 eV, is highest (0.98) at +1.30 eV. Unaveraged, it is under 0.002, as in a gap or a very light band, from about −1.42 to −0.42 eV.", "The remaining notes are on the crystal's structure and ground state.", "The ground state's Fermi level lies about 0.4 eV above a gap of about 1.0 eV, with 4 electrons between them for every 28 atoms."]}, "run_times": {"this_property": ["Our DFT code, r²SCAN single point with density of states, 2 runs (28 atoms, 72 k-points, 480-point k-mesh for the density of states, spin-polarised): 5.3 to 5.8 min each on 16 vCPUs (Intel Xeon).", "Of these, the runs added for the analysis of the shells (methods run: r²SCAN) used 85 vCPU-minutes.", "Of these, the runs added for the analysis of the Fermi level (methods run: r²SCAN) used 92 vCPU-minutes.", "A calculation may also rest on runs that weren't added for it."]}}